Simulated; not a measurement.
{"formula": "NaCa2Si3O8(OH)", "space_group": "P-1", "property": "point defect", "of": {"defect": "P on Si's site", "site": ["Si", "2i", 0.3552, 0.7645, 0.5486]}, "method": {"name": "HSE06 supercell at one k-point, with the atoms held where r²SCAN left them after a search in PBEsol, and corrected for its size", "program": "VASP 6.6.1, with our DFT code for the band gap and the permittivities, and pydefect 0.10.1 for the correction"}, "notes": ["Only the nearest neighbours are listed, so longer bonds may be left out.", "The remaining notes are on the crystal's structure and ground state.", "The gap in r²SCAN is typically 20 to 30% too narrow, by our tests."], "caution": "Some of these results are doubtful; see the notes after them.", "structure": {"cell": {"a": 7.027, "b": 7.033, "c": 7.971, "alpha": 102.44, "beta": 95.27, "gamma": 90.71}, "sites": [["Na", "2i", 0.1579, 0.2444, 0.4459], ["Ca", "2i", 0.3572, 0.9049, 0.1441], ["Ca", "2i", 0.3588, 0.4159, 0.1528], ["H", "2i", 0.032, 0.1354, 0.1639], ["Si", "2i", 0.1536, 0.5466, 0.784], ["Si", "2i", 0.1637, 0.0989, 0.7797], ["Si", "2i", 0.3552, 0.7645, 0.5486], ["O", "2i", 0.0405, 0.9946, 0.1858], ["O", "2i", 0.0431, 0.3464, 0.1808], ["O", "2i", 0.1137, 0.3085, 0.7346], ["O", "2i", 0.2256, 0.5895, 0.6022], ["O", "2i", 0.2263, 0.9644, 0.5986], ["O", "2i", 0.3224, 0.6038, 0.9388], ["O", "2i", 0.3267, 0.1125, 0.936], ["O", "2i", 0.3746, 0.7132, 0.3458], ["O", "2i", 0.4461, 0.2028, 0.3296]], "relaxed_in": "r²SCAN", "starting_structure": "a measured one from the Crystallography Open Database"}, "values": {"host_band_gap_eV": 6.76, "stable_charges": null, "transition_levels": [{"charges": "+1/-1", "above_valence_band_eV": null, "below_conduction_band_eV": null}]}, "ground_state": {"method": "r²SCAN", "program": "our DFT code", "energy_above_hull_meV_per_atom": 0, "magnetic_order": "none"}, "notes_on_the_results": {"notes": ["Charges from +1 to −1 were calculated, in a supercell of 96 atoms whose images lie 10.0 Å apart. There, at one mean-value k-point, away from Γ, VASP relaxed 14 defect structures with PBEsol, and then, with r²SCAN, the best at each charge that the defect held. A relaxation stops, often at its first step in the second functional, once it is predicted to gain under 4 meV more in the first or 8 meV in the second, and that gain is counted. One that runs out of steps may have up to 50 meV left. The size correction (after Kumagai and Oba) uses a static permittivity of 5.9 to 8.0 by axis. Of three sites it is on the one that is lowest at a charge of +1, by 0.09 and 0.18 eV in PBEsol. Its other charges were started only there, and on another site its levels may differ.", "VASP then ran HSE06 on three of the defect's structures and on the perfect cell, with the atoms held. Those are the states that were stable in r²SCAN or might become so, and the hybrid hasn't tested any other charge. The valence-band top is the perfect cell's highest level, moved by r²SCAN's step from its k-point to the true top, and the gap of 6.8 eV is HSE06's by our DFT code.", "As the Fermi level rises through the gap, the defect's charge seems to go from +1 to −1. (+1/−1) isn't settled: at a charge of 0, the study in r²SCAN, with self-interaction taken out, traps its electron, and the hybrid binds it less than that study does, and by under 0.6 eV if at all, on a structure from that study. Whatever that state's energy, the charges +1 and −1 cross 5.50 eV above the valence-band top and 1.26 eV below the conduction-band bottom, so the donor level is at least that deep. The charge of −1 may not be stable at all, since the state at a charge of 0 may lie lower.", "Counting from the valence-band top, the study from r²SCAN's energies, in the same gap, has (+1/0) at 5.14 eV; (0/−1) unsettled at 5.68 eV. That study's energy at a charge of 0 isn't plain r²SCAN's, whose self-interaction tends to spread a carrier. The trapped electron's energy is taken from its orbital, as calculated in the same structure without that carrier. Not all of that study's levels are settled.", "At a charge of +1, it has 4 O at 1.50 to 1.58 Å, where Si had 4 O at 1.60 to 1.68 Å. At a charge of −1, it has 3 O at 1.57 to 1.71 Å, where Si had 4 O at 1.60 to 1.68 Å (of which 1 O is now 3.13 Å away), and lies 1.2 Å off the site.", "With self-interaction taken out, the study in r²SCAN traps an electron 1.62 eV from the conduction-band bottom, at a charge of 0. Methods can differ by half an eV or more on such a carrier, even on one structure.", "These further numbers aren't settled. A state at a charge of 0 isn't counted, since a carrier is bound less than in r²SCAN with its self-interaction taken out. If it is counted, then by HSE06's own states, at +1, 0 and −1, the metastable (+1/0) lies 0.40 eV below the conduction-band bottom.", "HSE06 often makes so wide a gap too narrow, by a few tenths of an eV or, in the widest, by over 2 eV, so levels may lie further from one edge or both than is given, and one just inside the true gap may be missed."], "on_the_method": {"known_error": "Twenty donors' levels were 0.13 eV from measured ones on average, but the eight deeper than 0.1 eV were 0.3 off and the worst 1.2."}}, "run_times": {"this_property": ["Our DFT code, r²SCAN single point (32 atoms, 24 k-points): 13 s on 4 vCPUs (Intel Xeon 6975P-C).", "Our DFT code, HSE06 single point with band energies (32 atoms, 18 k-points, bands at 3 k-points): 2.7 min on 16 vCPUs (AMD EPYC).", "Our DFT code, r²SCAN single point with band energies (32 atoms, 48 k-points, bands at 4 k-points): 10 s on 16 vCPUs (AMD EPYC).", "Our DFT code, r²SCAN DFPT Γ-point phonons, permittivity and Born charges with their ground state (32 atoms, 24 k-points, further k-points of its own for the field's response): 69 s on 16 vCPUs (AMD EPYC).", "pydefect, finite-size charge corrections, 18 runs: 2 to 3 s each on 4 vCPUs (AMD EPYC), summing to 42 s.", "Its runs, timed or not, include those on the perfect crystal, and the semilocal search for the defect's structures."]}}